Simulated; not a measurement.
{"formula": "CoSn", "space_group": "C2/m", "property": "Bader charges", "method": {"name": "r²SCAN, with Bader's analysis of the density", "program": "our DFT code", "known_error": "In our tests on over 100 crystals, our DFT code's and VASP's mean charges of an element differed by 0.01 e in the median, and by about 0.3 e at most, in perchlorates, where our DFT code's match a calculation with all the electrons."}, "notes": ["Sites are numbered by element in the order of the structure's list, and are given only where an element's atoms differ by 0.05 e or more.", "A Bader charge is not an oxidation state: in a salt it's usually smaller, and in an alloy it also counts how the atoms share the space.", "Our own script averages the atoms' charges, and gives any maximum of the density on a bond between two like atoms of a non-metal or metalloid to those atoms.", "Electrons between the atoms, as in an electride, count as an atom's unless the density has a maximum there.", "The values leave out spin–orbit coupling.", "The remaining notes are on the crystal's structure and ground state.", "r²SCAN puts the magnetic metals Cr, Fe and Co too low in energy beside many of their compounds, so one that has been made can seem unstable, most of all where that element is among its competing phases. r²SCAN puts grey tin, the reference for Sn, about 0.1 eV per atom too far below white tin, the metal (against the real difference in Mehl et al., arXiv:2010.07168). So a metal's formation energy can be about 0.1 eV too high for each Sn atom, as our fit to measured intermetallics also finds, with a wide scatter. That changes its energy above the hull only where elemental Sn is a competing phase.", "r²SCAN can give a metal moments that are too large, or that the real one lacks, and can choose the wrong order."], "caution": "The crystal's structure or ground state is in some doubt; see the notes after the results.", "structure": {"cell": {"a": 12.673, "b": 4.082, "c": 5.228, "beta": 102.58}, "sites": [["Co", "2a", 0, 0, 0], ["Co", "2c", 0, 0, 0.5], ["Co", "4i", 0.2122, 0, 0.3616], ["Sn", "4i", 0.1772, 0, 0.8367], ["Sn", "4i", 0.4278, 0, 0.7072]], "relaxed_in": "r²SCAN", "starting_structure": "a calculated one from the Alexandria database"}, "values": {"mean_charges_e": {"Co": -0.26, "Sn": 0.26}, "charges_of_unlike_sites_e": {"Co1": -0.33, "Co2": -0.3, "Co3": -0.21, "Sn1": 0.22, "Sn2": 0.3}, "mean_basin_volumes_Å3": {"Co": 13.3, "Sn": 19.7}}, "ground_state": {"method": "r²SCAN", "program": "our DFT code", "energy_above_hull_meV_per_atom": 90, "magnetic_order": "antiferromagnetic", "kind_of_order_is_decided_in_this_method": false}, "notes_on_the_results": {"notes": ["The remaining notes are on the crystal's structure and ground state.", "Another structure of this formula, one from the Materials Project in space group P6/mmm, lies 24 meV per atom below the crystal.", "The magnetic order is undecided, since the lowest states are too close to rank with confidence.", "In its magnetic order, a distortion strains the crystal by up to 0.6% and shifts atoms by up to 0.08 Å, which is averaged out in the structure that is given."]}, "run_times": {"this_property": ["Our DFT code, r²SCAN single point with Bader charges (16 atoms, 384 k-points, spin-polarised): 3.1 min on 16 vCPUs (AMD EPYC)."]}}